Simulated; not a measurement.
{"formula": "HeZn6O6", "space_group": "Pm-3", "property": "refractive index and optical absorption", "method": {"name": "r²SCAN by independent particles, moved to HSE06's gap, without excitons, local fields, phonons or spin–orbit coupling", "program": "dft", "known_error": "In our tests on 54 crystals with direct gaps over 1.2 eV, it missed the refractive index measured below the gap by 3% on average, while Abbe numbers were about a quarter too high, and absorption near the edge was often only half the measured."}, "notes": ["The onsets share the error of HSE06's gap. In our tests on 31 oxides and halides of Zn, Cd, Ga, In, Ge, Sn or Sb, HSE06's gap was nearly always narrower than the measured one, by 0.55 eV on average.", "The remaining notes are on the crystal's structure and ground state.", "The gap of an oxide of Zn, Cd, In or tetravalent Sn in r²SCAN is often half the real one."], "structure": {"cell": {"a": 5.584}, "sites": [["He", "1a", 0, 0, 0], ["Zn", "6f", 0.2503, 0, 0.5], ["O", "6g", 0.2498, 0.5, 0]], "relaxed_in": "r²SCAN", "starting_structure": "a calculated one from the Alexandria database"}, "values": {"refractive_index_at_long_wavelengths": 1.78, "electronic_permittivity": 3.19, "refractive_index_at_589_nm": 1.84, "abbe_number": 15, "onset_of_direct_absorption_at_1_per_μm_eV": 3.06, "onset_above_band_gap_eV": 0.0, "onset_of_direct_absorption_at_10_per_μm_eV": 3.75, "direct_absorption_at_589_nm_per_μm": 0, "efficiency_of_an_ideal_solar_cell_0.5_μm_thick_by_direct_absorption_percent": 3.8}, "ground_state": {"method": "r²SCAN", "program": "dft", "energy_above_hull_meV_per_atom": 98, "magnetic_order": "none"}, "notes_on_the_results": {"notes": ["Every transition is moved up by 1.31 eV, which makes the least direct gap 3.06 eV, as in HSE06. That is also its band gap.", "The transition across r²SCAN's least direct gap, at Γ, is allowed: its Kane energy 2|p|²/m is 3.67 eV, as a mean over polarisations. That is summed over the 3 transitions within about 0.03 eV of the lowest.", "Up to 10 eV, the mean ε₂, smoothed by 0.1 eV, has peaks of 1.6 at 6.5 eV and 2.8 at 9.7 eV.", "Sunlight (AM1.5G) offers 1.5 mA/cm² above the band gap of 3.06 eV, of which a film 500 nm thick on a mirror, with no reflection at its front, absorbs 1.5. With only the radiative loss of a perfect absorber with that gap, a film's efficiency would be 3.8%."]}, "run_times": {"this_property": ["HSE06 single point with band energies (13 atoms, 54 k-points, bands at 2 k-points): 25 s on 16 vCPUs (Intel Xeon).", "r²SCAN single point with independent-particle optics (13 atoms, 5×5×5 k-mesh, 94 bands, k·p interpolation between the k-points): 28 s on 4 vCPUs (Intel Xeon).", "r²SCAN single point with independent-particle optics (13 atoms, 5×5×5 k-mesh, 1 k-point for the optics, 19 empty bands): 12 s on 4 vCPUs (Intel Xeon).", "Together these used 9.3 vCPU-minutes."]}}